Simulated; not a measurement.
{"formula": "Ba2PbWO6", "space_group": "C2/m", "property": "band gap", "method": {"name": "HSE06, without phonons or spin–orbit coupling, but for the values that name the coupling", "program": "dft", "known_error": "In our tests on 25 oxides of early transition metals to which it gave 2 to 4 eV, HSE06 missed the measured gap, mostly an edge of absorption, by 0.4 eV on average, and was usually too wide."}, "notes": ["The change that spin–orbit coupling makes to the gap is from HSE06 made self-consistent with it.", "Coordinates of k are in the reciprocal axes of the conventional cell."], "values": {"band_gap_eV": 2.94, "gap_type": "indirect", "valence_top_at": "zone-boundary point k = (0.5, 0.5, 0)", "conduction_bottom_at": "zone-boundary point k = (1, 0, −0.5)", "least_direct_gap_eV": 2.99, "least_direct_gap_at": "zone-boundary point k = (0, 0, 0.5)", "band_gap_with_spin_orbit_eV": 2.62, "least_direct_gap_with_spin_orbit_eV": 2.71}, "structure": {"cell": {"a": 10.465, "b": 6.044, "c": 6.206, "beta": 124.64}, "sites": [["Ba", "4i", 0.2469, 0, 0.7383], ["Pb", "2a", 0, 0, 0], ["W", "2d", 0, 0.5, 0.5], ["O", "4i", 0.286, 0, 0.2031], ["O", "8j", 0.048, 0.2753, 0.3355]], "relaxed_in": "r²SCAN", "starting_structure": "a calculated one, made by putting other elements into a structure from the Materials Project or the Crystallography Open Database and relaxing it with the learned potential PET-OMat"}, "ground_state": {"method": "r²SCAN", "program": "dft", "energy_above_hull_meV_per_atom": 62, "band_gap_eV": 2.25, "band_gap_with_spin_orbit_eV": 1.96, "magnetic_order": "none"}, "run_times": {"this_property": ["HSE06 single point with band energies, 2 runs (10 atoms): 5 s (3×3×3 k-mesh, bands at 3 k-points) and 7 s (60 k-points, bands at 5 k-points) on 16 vCPUs (AMD EPYC).", "HSE06+SOC single point with band energies (10 atoms, 3×3×3 k-mesh, bands at 3 k-points): 95 s on 16 vCPUs (Intel Xeon).", "Together these used 29 vCPU-minutes."]}}